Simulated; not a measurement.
{"formula": "Th(SO4)(TeO3)", "space_group": "P2_1/c", "property": "one free layer's structure and bands, and the energy to peel it off the crystal", "method": {"name": "r²SCAN+rVV10, with HSE06 for the gap that is marked so", "program": "dft", "known_error": "In our tests its exfoliation energies lay within the wide scatter of measurements for three crystals and 35% under the one measurement for a fourth, the gaps of 11 monolayers were on average a fifth narrower than tunnelling spectra give on a substrate (which itself narrows them), and the ionisation energies of three dichalcogenides were within 0.15 eV of the usual values on a substrate, so that with the narrow gaps their affinities came out 0.4 to 0.6 eV too large, while wide-gap BN's ionisation energy was 1.5 eV too small. Those tests were all without HSE06."}, "notes": ["The layer's other figures leave out spin–orbit coupling.", "The shortest contact between the crystal's layers is O–O.", "The layer was relaxed with about 14 Å of vacuum between its images, keeping its symmetry, and wasn't tested for distortions or unstable vibrations. Its cell is converged to about 0.3% by its stress, with any steps made between relaxations in fixed cells.", "The space group and the ground state are the bulk crystal's, as are the sizes of the errors in the later notes, though their warnings about the method hold for the layer too.", "The remaining notes are on the crystal's structure and ground state.", "The gap in r²SCAN+rVV10 is typically 20 to 30% too narrow, by our tests."], "caution": "Some of these results are doubtful; see the notes after them.", "structure": {"free_layer": {"layer_group_in_its_standard_setting": "p2_1/b11", "cell": {"a": 5.707, "b": 13.718, "gamma": 90.0}, "columns": ["element", "x", "y", "height_Å"], "atoms": [["Th", 0.3897, 0.365, -0.76], ["Th", 0.8897, 0.135, -0.76], ["Th", 0.1103, 0.865, 0.76], ["Th", 0.6103, 0.635, 0.76], ["Te", 0.1521, 0.6229, -1.608], ["Te", 0.6521, 0.8771, -1.608], ["Te", 0.3479, 0.1229, 1.608], ["Te", 0.8479, 0.3771, 1.608], ["S", 0.4402, 0.1309, -2.755], ["S", 0.9402, 0.3691, -2.755], ["S", 0.0598, 0.6309, 2.755], ["S", 0.5598, 0.8691, 2.755], ["O", 0.4077, 0.1557, -4.117], ["O", 0.9077, 0.3443, -4.117], ["O", 0.1327, 0.4429, -2.514], ["O", 0.6327, 0.0571, -2.514], ["O", 0.2249, 0.0944, -2.088], ["O", 0.7249, 0.4056, -2.088], ["O", 0.034, 0.2837, -1.917], ["O", 0.534, 0.2163, -1.917], ["O", 0.3986, 0.5453, -0.956], ["O", 0.8986, 0.9547, -0.956], ["O", 0.4054, 0.9161, -0.564], ["O", 0.9054, 0.5839, -0.564], ["O", 0.2761, 0.7227, -0.483], ["O", 0.7761, 0.7773, -0.483], ["O", 0.2239, 0.2227, 0.483], ["O", 0.7239, 0.2773, 0.483], ["O", 0.0946, 0.4161, 0.564], ["O", 0.5946, 0.0839, 0.564], ["O", 0.1014, 0.0453, 0.956], ["O", 0.6014, 0.4547, 0.956], ["O", 0.466, 0.7837, 1.917], ["O", 0.966, 0.7163, 1.917], ["O", 0.2751, 0.5944, 2.088], ["O", 0.7751, 0.9056, 2.088], ["O", 0.3673, 0.9429, 2.514], ["O", 0.8673, 0.5571, 2.514], ["O", 0.0923, 0.6557, 4.117], ["O", 0.5923, 0.8443, 4.117]], "relaxed_in": "r²SCAN+rVV10"}, "bulk_crystal": {"cell": {"a": 7.453, "b": 13.799, "c": 5.649, "beta": 109.7}, "sites": [["Th", "4e", 0.0887, 0.1329, 0.4186], ["Te", "4e", 0.2424, 0.6266, 0.7728], ["S", "4e", 0.391, 0.1373, 0.1073], ["O", "4e", 0.0695, 0.7197, 0.8234], ["O", "4e", 0.0882, 0.585, 0.4598], ["O", "4e", 0.1386, 0.5412, 0.956], ["O", "4e", 0.2611, 0.218, 0.1331], ["O", "4e", 0.3217, 0.0977, 0.8508], ["O", "4e", 0.3705, 0.0646, 0.2922], ["O", "4e", 0.4144, 0.6728, 0.3246]], "relaxed_in": "r²SCAN+rVV10", "starting_structure": "a measured one from the Crystallography Open Database"}}, "values": {"exfoliation_energy_meV_per_Å2": 51.5, "exfoliation_energy_meV_per_atom": 100, "exfoliation_energy_without_relaxing_the_layer_meV_per_Å2": 74.1, "layer_band_gap_eV": 4.4, "layer_gap_is_direct": null, "layer_least_direct_gap_eV": 4.49, "layer_least_direct_gap_at": "Γ", "layer_band_gap_hse06_eV": 5.49, "layer_band_gap_with_spin_orbit_eV": 4.35, "layer_ionisation_energy_eV": 8.2, "layer_electron_affinity_eV": 3.8, "layer_magnetic_order": "none", "layer_thickness_between_outermost_nuclei_Å": 8.23, "layer_strain_when_freed_percent": {"least": -0.6, "greatest": 1.0}, "layer_spacing_in_the_crystal_Å": 7.02, "shortest_contact_between_layers_Å": 2.97}, "ground_state": {"method": "r²SCAN+rVV10", "program": "dft", "energy_above_hull_meV_per_atom": 0, "magnetic_order": "none"}, "notes_on_the_results": {"notes": ["The layer's gap comes out indirect, with its valence top at Γ and its conduction bottom at S, but by under 0.1 eV, too little for the method to settle.", "In HSE06, by the DFT code, at the same positions and without spin–orbit coupling, the layer's gap is 5.49 eV, direct or nearly so. The crystal's gap in HSE06 is 5.90 eV.", "In the DFT code's r²SCAN+rVV10, the layer's gap is 4.35 eV with spin–orbit coupling and 4.40 eV without."]}, "run_times": {"this_property": ["r²SCAN+rVV10 single point, 9 runs (40 atoms): from 14 s (32 k-points) to 33 s (8 k-points, cell with vacuum) on 16 vCPUs, summing to 2.8 min.", "r²SCAN+rVV10 relaxation in a fixed cell, 4 runs (40 atoms, 8 k-points, cell with vacuum): from 39 s (6 steps) to 62 s (9 steps) on 16 vCPUs (AMD EPYC), summing to 3.3 min.", "r²SCAN+rVV10 single point with band energies, 4 runs (40 atoms, 8 k-points, bands at 50 k-points, cell with vacuum): 72 to 80 s each on 16 vCPUs (AMD EPYC), summing to 5.1 min.", "HSE06 single point with band energies (40 atoms, 4 k-points, bands at 4 k-points, cell with vacuum): 63 s on 32 vCPUs (AMD EPYC).", "HSE06 single point with band energies (40 atoms, 12 k-points, bands at 4 k-points): 41 s on 16 vCPUs (AMD EPYC).", "r²SCAN+rVV10+SOC single point with band energies (40 atoms, 6 k-points, bands at 14 k-points, cell with vacuum): 86 s on 16 vCPUs (AMD EPYC).", "Together these used 4.1 vCPU-hours."]}}